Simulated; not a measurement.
{"formula": "GeTe", "space_group": "R3m", "property": "point defect", "of": {"defect": "interstitial Cu"}, "method": {"name": "HSE06 supercell at one k-point, with the atoms relaxed from where r²SCAN+rVV10 left them after a search in PBEsol, and corrected for its size, with r²SCAN+rVV10's changes of energy in a larger supercell of 100 atoms", "program": "VASP 6.6.1, with our DFT code for the band gap and the permittivities, and pydefect 0.10.1 for the correction", "known_error": "Twelve levels of V to Ni in five semiconductors, none an oxide or halide, lay 0.2 eV too near the valence band on average and up to 0.75; those tests had no larger supercell and no relaxation in the hybrid. This method failed a later check on impurities in Ge, which was that check's only host with a gap under 1 eV. It missed 9 of 19 measured levels, and we allowed at most a fifth. With each missed one put at a band edge, it was off by 31% of the gap on average, and a guess of mid-gap by 24%. That leaves out 11 more, which it hadn't settled or hadn't been run for."}, "notes": ["Charges from +3 to −1 were calculated, in a supercell of 50 atoms whose images lie 10.8 Å apart. There, at one mean-value k-point, away from Γ, VASP relaxed ten defect structures with PBEsol, and then, with r²SCAN+rVV10, the best at each charge that the defect held. A relaxation stops, often at its first step in the second functional, once it is predicted to gain under 4 meV more in the first or 8 meV in the second, and that gain is counted. One that runs out of steps may have up to 50 meV left. The size correction (after Kumagai and Oba) uses a static permittivity of 39 to 104 by axis.", "Where Cu has a partly filled d or f shell, its levels are less sure, since its starting structures and spins come from semilocal functionals, and a hybrid too can misplace such a shell.", "Only its likeliest places were calculated, so a lower one may have been missed. Only the nearest neighbours are listed, so longer bonds may be left out.", "A shallow level's depth isn't the hybrid's own, since the model takes its mass and permittivity from the study in r²SCAN.", "The remaining notes are on the crystal's structure and ground state.", "A real form can lie above another if it is made at high pressure or temperature. DFT can also misrank two forms, as r²SCAN puts rutile above anatase, and hcp Co above bcc.", "Without spin–orbit coupling, a narrow gap in r²SCAN+rVV10 of a compound of Sb, Te, Hg or Tl can be too wide as well as too narrow."], "caution": "The crystal's structure or ground state is in some doubt; see the notes after the results.", "values": {"host_band_gap_eV": 0.73, "stable_charges": [1, 0], "transition_levels": [{"charges": "+1/0", "above_valence_band_eV": 0.73, "below_conduction_band_eV": 0.0, "kind": "shallow donor"}]}, "structure": {"cell": {"a": 4.172, "c": 10.81}, "sites": [["Ge", "3a", 0, 0, 0], ["Te", "3a", 0, 0, 0.4677]], "relaxed_in": "r²SCAN+rVV10", "starting_structure": "a calculated one from the Materials Project"}, "ground_state": {"method": "r²SCAN+rVV10", "program": "our DFT code", "energy_above_hull_meV_per_atom": 24, "magnetic_order": "none"}, "notes_on_the_results": {"notes": ["VASP then relaxed the perfect cell and four of the defect's structures in HSE06, on the same lattice but without dispersion forces. The perfect cell's atoms moved by up to 0.01 Å, which gained 0.02 eV, and the defect's structures were given the same moves beforehand. The valence-band top is the perfect cell's highest level, moved by r²SCAN's step from its k-point to the true top, and the gap of 0.7 eV is HSE06's by our DFT code. These values leave out spin–orbit coupling, which narrows the ground state's gap by 0.08 eV.", "With r²SCAN+rVV10, VASP also relaxed the states that are stable or nearly so in a larger supercell, of 100 atoms whose images lie 14.0 Å apart, and corrected them likewise. That changed their energies by +0.03 eV at +1, +0.09 eV at 0 and +0.14 eV at −1. HSE06 wasn't run in that cell, and its energies at those charges are given the same changes.", "As the Fermi level rises through the gap, the defect's charge goes from +1 to 0. (+1/0) is shallow: no deeper state of its electron was found, and a hydrogen-like model with a calculated band mass of 0.19 free-electron masses binds it by under 0.01 eV. No negative state was found to be stable in the gap (though the crossing (+1/−1) lies only 0.15 eV inside the conduction band).", "Counting from the valence-band top, the study from r²SCAN+rVV10's energies, in the same gap, has (+1/0) shallow, under 0.01 eV from the conduction-band bottom by a hydrogen-like model.", "At a charge of +1, it has 3 Ge at 2.58 to 2.69 Å and 4 Te at 2.63 to 2.73 Å.", "At a charge of −1 it can rearrange, but the best such structure that was found misses being stable by 0.29 eV where it comes nearest: it has 4 Ge at 2.61 to 2.75 Å and 4 Te at 2.64 to 3.02 Å.", "The defect's own relaxation in HSE06 gained 0.01 eV at +1, 0.03 eV at 0 and 0.02 eV at −1.", "The functionals r²SCAN+rVV10, HSE06 and DD-RSH-CAM agree that this defect can turn positive (a donor level), and that it is stable at a charge of +1 and 0. A level counts here however deep it is, and needn't dope the crystal. The one level that can be compared is (+1/0): r²SCAN+rVV10, HSE06 and DD-RSH-CAM make it shallow by the same hydrogen-like model, and differ by 1% of the gap. These results aren't independent: each hybrid starts from r²SCAN+rVV10's structures and spins and tries no other charge, and r²SCAN+rVV10 takes HSE06's band edges.", "Across a series of dopants between the atoms in this crystal, r²SCAN+rVV10 and HSE06 agree on the trend of the levels that both give as values. Among 9 dopants, 19 pairs of those levels have the same charges and lie at least 5% of the gap apart in some functional, and both put 19 of these pairs in the same order. That leaves out any level that one of them doesn't settle, on which they may agree less. On whether a dopant can turn positive, negative, both or neither anywhere in the gap, they agree for 14 of the 17 whose stable charges both give. DD-RSH-CAM has too few of those levels to be compared.", "The remaining notes are on the crystal's structure and ground state.", "The crystal lies 24 meV per atom above another structure of this formula, one from Alexandria in space group R-3m, whose strongest bonds, judged by their lengths, form layers."]}, "run_times": {"this_property": ["Our DFT code, r²SCAN single point, 2 runs (2 atoms): 4 s (9×9×9 k-mesh) and 7 s (196 k-points) on 4 vCPUs (Intel Xeon).", "Our DFT code, r²SCAN single point with band energies, 4 runs (2 atoms): from 4 s (432 k-points, bands at 45 k-points) to 12 s (432 k-points, bands at 249 k-points) on 4 vCPUs, summing to 24 s.", "Our DFT code, HSE06 single point with band energies (2 atoms, 7×7×7 k-mesh, bands at 8 k-points): 24 s on 16 vCPUs (AMD EPYC).", "Our DFT code, r²SCAN DFPT Γ-point phonons, permittivity and Born charges with their ground state (2 atoms, 9×9×9 k-mesh, 18×18×18 k-mesh for the density and further k-points of its own for the field's response): 2.0 min on 4 vCPUs (AMD EPYC).", "pydefect, finite-size charge corrections, 14 runs: 2 to 4 s each on 4 vCPUs, summing to 30 s.", "Its runs, timed or not, include those on the perfect crystal, and the semilocal search for the defect's structures."]}}